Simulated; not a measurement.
{"subject": "A step of wet etching: the Si–O bond of Si(OH)₃–OSiH₃, attacked in water by H₃O⁺ (hydrolysis), with 6 further water molecules", "context": "The cluster is a free molecule that stands for one site of SiO₂, with no lattice to hold it. The etchant is met in acid baths. Clusters and etchants are crossed systematically, so this needn't be a workable etch, and one step's rate isn't a film's etch rate.", "cluster_smiles": "O[Si:1](O)(O)[O:2][SiH3]", "etchant_smiles": "[OH3+:3]", "numbered_atoms": "1 is the centre, 2 leaves it, and 3 or an atom like it attacks. Protons on N, O, S and halogens are free to move, so the names are of the starting forms.", "total_charge": 1, "method": {"search": "A learned potential (OrbMol-v2), with a correction for the solvent that we fitted to DFT, searched at random for the complexes, intermediates and saddles, with protons passing directly or by way of the other molecules. It kept only paths on which the named etchant breaks the named bond, though a water may bind the centre too, and which leave the cluster's other bonds whole. So an attack by another of the molecules, on another bond or on a capping group may be faster. Most of that search ran on a quicker network that we taught to copy the potential, which then refined the lowest. All structures are closed shells, so no path by way of radicals, or of the solid's own electrons and holes, was searched.", "structures_and_vibrations": "B3LYP-D4 in PySCF, in a C-PCM continuum of water with SMD's radii (but at least 2 Å for metals), then converged the lowest candidates, followed each saddle downhill to both its ends by relaxations in short steps, and gave the vibrations, by differences of its forces. Its basis is def2-SVP on H to F, and def2-TZVP on heavier atoms without the main groups' f functions, with diffuse functions on N, chalcogens and halogens. Every structure, vibration and energy here is from DFT or beyond. ", "energies": "Final energies are single points by PySCF, in the def2-TZVPD basis with density fitting, in SMD's continuum of water at 25 °C, with SMD18's radii for Br and I and at least 2 Å for each metal. Elements past Kr have def2's scalar-relativistic core potentials, and there is no other relativity, no spin–orbit coupling and no counterpoise correction. The second continuum is C-PCM, with 1.2 times the van der Waals radii (1.32 Å for H, and at least 2.4 Å for metals) and no surface tensions. The values in a vacuum are on the same structures. There most ions with two or more negative charges don't bind their last electrons, which only the basis holds in. CCSD(T) is a composite estimate of its basis limit in a vacuum, with ωB97M-V's solvation energy added: Hartree–Fock in quadruple zeta, MP2's correlation extrapolated from triple and quadruple zeta (both by PySCF), and Psi4's DLPNO-CCSD(T) less its local MP2 in triple zeta, with its normal cut-offs, but for a tight one on pairs and looser ones on triples. The bases are jun-cc-pV(n+d)Z for H, B to F and Al to Cl, cc-pwCVnZ for the d block, and aug-cc-pwCVnZ less its highest diffuse shell for the heavier p block, with core potentials from Cu on. The d block's outer cores and the heavier p block's d shells are correlated, and other cores are frozen. On 14 small reactions of ours, the local approximation was 0.014 eV (0.6% of their mean size) from canonical CCSD(T) on average, and at most 0.04 eV (3%), and bound every complex a little too weakly.", "charges_and_bond_orders": "Charges, Wiberg's bond orders (both in intrinsic atomic orbitals) and frontier levels are ωB97M-V's in SMD. Atoms are numbered by their lines in that point's own structure, and angles are in degrees.", "free_energies": "A free energy adds to each method's energy the zero-point and thermal terms of a rigid rotor and harmonic oscillator, with Grimme's free-rotor entropy for soft modes, at 1 mol/L. Each state is the lowest arrangement that was found for it, with no symmetry number or entropy of conformers, so values are for one bond. Changes of conformer and of hydrogen bonds, the moves of protons away from an intermediate's centre or within the reactants' and products' complexes, and a metal's uptake of water are all taken to be fast.", "barriers_and_rates": "The barrier is the largest rise in free energy along the path, from the separate reactants, their complex, or any intermediate that is reached before that rise's top. B3LYP-D4, with estimated thermal terms, judges which minima off the path are so reached. But where such a minimum seemed deep enough to raise the barrier, and its way in lay within about 30 kJ/mol of that top, ωB97M-V at 25 °C settles it for all methods. Every method's barrier is along the path that is lowest by ωB97M-V, which needn't be its own lowest. Rates are Eyring's, with no tunnelling or recrossing. The continuum is that of pure water at 25 °C at every temperature, which is a rough stand-in for a hot or concentrated bath, and its own entropy is counted in the energy. Bringing molecules together costs a gas's entropy here, so a barrier from the separate reactants probably grows too fast with temperature, by roughly 15 kJ/mol in 100 K, and these rates give no reliable activation energy."}, "known_errors": "These calculations missed their check against measurements, in every method. On 31 measured rates of molecules in water, ωB97M-V's barriers are 13 kJ/mol (17%) off on average, which is over a hundredfold in rate. It orders 49 of 53 clearly different pairs of molecules' rates rightly, but its differences are about as far off as the measured ones are large. Against 19 etch rates of Si, Ge and their compounds, each taken as one site's barrier, it's 27 kJ/mol (30%) off, and orders only 16 of 21 clear pairs rightly, so it doesn't predict selectivities. Its 22 activation energies are 30 kJ/mol (51%) too low on average. No molecule tested an oxidation, fluoride's attack on Si, or any bond of Si or Ge but Si–O, and nothing tested HfO₂, ZrO₂, a low-k film or any III–V compound but AlN. For Si–O bonds, ωB97M-V's barriers are 13 kJ/mol (19%) too high on average for four methylsiloxanes with H₃O⁺ and OH⁻, but 30 (30%) too low against six etch rates of silica. H₃O⁺ has to stay beside the bond, and one of its own few waters attacks, so its barrier is probably higher than in a bath. Water's own path also runs in such a bath, so a barrier above water's doesn't mean that this etchant slows the step. In our own tests, three new searches in place of the one, with an earlier and less thorough way of following them up, moved 102 barriers by 4 kJ/mol (6%) on average, 13 of them by over 10, and by at most 26. Converging and vibrating the structures again in a triple-zeta basis on every atom moved 21 smaller cases' barriers by 1.2 kJ/mol (1.4%) on average, and by at most 4. The forces leave out the grid's response. Adding it, on a finer grid, moved 34 structures' free energies by 0.3 kJ/mol on average (0.4% of a typical barrier), and by at most 3.", "separate_reactants": {"about": "The zero of every level is the cluster alone at 1 mol/L, and the etchant together with its waters at 1 mol/L, each in the continuum. The etchant's waters are arranged as in a further search, for forms with fewer hydrogen bonds, whose softer vibrations lower the free energy. ", "cluster": {"centre": "Si2", "centre's_charge": 1.97, "centre's_neighbours": [{"atoms": "Si2–O5", "group": "O(Si), which leaves", "length_ang": 1.618, "bond_order": 0.72, "charge": -1.03, "hydrogen_bonds_accepted": 0}, {"atoms": "Si2–O1", "group": "OH", "length_ang": 1.633, "bond_order": 0.75, "charge": -0.91, "hydrogen_bonds_accepted": 0, "angle_from_the_leaving_atom": 112}, {"atoms": "Si2–O3", "group": "OH", "length_ang": 1.638, "bond_order": 0.75, "charge": -0.92, "hydrogen_bonds_accepted": 0, "angle_from_the_leaving_atom": 105}, {"atoms": "Si2–O4", "group": "OH", "length_ang": 1.633, "bond_order": 0.75, "charge": -0.91, "hydrogen_bonds_accepted": 0, "angle_from_the_leaving_atom": 112}], "highest_filled_eV": -11.136, "lowest_empty_eV": 0.59}, "etchant_with_its_waters": {"molecules": "H₃O⁺ + 6 H₂O", "highest_filled_eV": -11.662, "imaginary_modes_counted_as_real_per_cm": ["61i", "9i"]}}, "mechanism": "associative: the centre takes a new group, and the bond breaks afterwards", "lowest_path_found": [{"point": "the reactants' complex", "molecules": "Si₂H₆O₄ + H₃O⁺ + 6 H₂O", "energy_without_thermal_terms_by_ωB97M-V_kJ_per_mol": -64.7, "centre": "Si2", "centre's_charge": 1.94, "centre's_neighbours": [{"atoms": "Si2–O5", "group": "O(Si), which leaves", "length_ang": 1.624, "bond_order": 0.72, "charge": -1.02, "hydrogen_bonds_accepted": 0}, {"atoms": "Si2–O1", "group": "OH", "length_ang": 1.638, "bond_order": 0.74, "charge": -0.91, "hydrogen_bonds_accepted": 1, "angle_from_the_leaving_atom": 110}, {"atoms": "Si2–O3", "group": "OH", "length_ang": 1.644, "bond_order": 0.72, "charge": -0.9, "hydrogen_bonds_accepted": 1, "angle_from_the_leaving_atom": 109}, {"atoms": "Si2–O4", "group": "OH", "length_ang": 1.621, "bond_order": 0.8, "charge": -0.94, "hydrogen_bonds_accepted": 0, "angle_from_the_leaving_atom": 107}], "imaginary_modes_counted_as_real_per_cm": ["21i"]}, {"point": "saddle 1", "what": "Between the two ends of its descents, Si2–O9 forms.", "unstable_mode_per_cm": "133i", "that_mode_mostly_changes": ["Si2–O9"], "free_energy_at_25_C_kJ_per_mol": {"ωB97M-V": 63.6, "PBE0-D3(BJ)": 65.5, "r²SCAN-D4": 58.8, "LC-ωPBE-D3(BJ)": 70.7, "ωB97M-V in C-PCM": 63.5}, "energy_without_thermal_terms_by_ωB97M-V_kJ_per_mol": -23.3, "centre": "Si2", "centre's_charge": 1.91, "centre's_neighbours": [{"atoms": "Si2–O5", "group": "O(Si), which leaves", "length_ang": 1.662, "bond_order": 0.67, "charge": -1.03, "hydrogen_bonds_accepted": 0}, {"atoms": "Si2–O1", "group": "OH", "length_ang": 1.644, "bond_order": 0.75, "charge": -0.9, "hydrogen_bonds_accepted": 0, "angle_from_the_leaving_atom": 99}, {"atoms": "Si2–O3", "group": "OH", "length_ang": 1.659, "bond_order": 0.7, "charge": -0.87, "hydrogen_bonds_accepted": 1, "angle_from_the_leaving_atom": 101}, {"atoms": "Si2–O4", "group": "OH", "length_ang": 1.66, "bond_order": 0.7, "charge": -0.87, "hydrogen_bonds_accepted": 1, "angle_from_the_leaving_atom": 101}, {"atoms": "Si2–O9", "group": "OH₂", "length_ang": 2.303, "bond_order": 0.2, "charge": -0.74, "hydrogen_bonds_accepted": 0, "angle_from_the_leaving_atom": 177}]}, {"point": "intermediate 1", "what": "an adduct", "molecules": "Si₂H₈O₅ + H₃O⁺ + 5 H₂O", "free_energy_at_25_C_kJ_per_mol": {"ωB97M-V": 59.5, "PBE0-D3(BJ)": 60.8, "r²SCAN-D4": 52.8, "LC-ωPBE-D3(BJ)": 64.8, "ωB97M-V in C-PCM": 63.2}, "energy_without_thermal_terms_by_ωB97M-V_kJ_per_mol": -35.4, "centre": "Si2", "centre's_charge": 1.88, "centre's_neighbours": [{"atoms": "Si2–O5", "group": "O(Si), which leaves", "length_ang": 1.709, "bond_order": 0.6, "charge": -1.04, "hydrogen_bonds_accepted": 0}, {"atoms": "Si2–O1", "group": "OH", "length_ang": 1.666, "bond_order": 0.72, "charge": -0.91, "hydrogen_bonds_accepted": 0, "angle_from_the_leaving_atom": 94}, {"atoms": "Si2–O3", "group": "OH", "length_ang": 1.68, "bond_order": 0.67, "charge": -0.88, "hydrogen_bonds_accepted": 1, "angle_from_the_leaving_atom": 95}, {"atoms": "Si2–O4", "group": "OH", "length_ang": 1.68, "bond_order": 0.67, "charge": -0.87, "hydrogen_bonds_accepted": 1, "angle_from_the_leaving_atom": 95}, {"atoms": "Si2–O9", "group": "OH₂", "length_ang": 1.922, "bond_order": 0.38, "charge": -0.7, "hydrogen_bonds_accepted": 0, "angle_from_the_leaving_atom": 176}]}, {"point": "saddle 2", "what": "Between the two ends of its descents, Si2–O5 breaks, H22 moves from O7 to O5 and H24 moves from O1 to O8.", "unstable_mode_per_cm": "621i", "that_mode_mostly_changes": ["O1–H24", "O8–H24"], "free_energy_at_25_C_kJ_per_mol": {"ωB97M-V": 77.5, "PBE0-D3(BJ)": 75.1, "r²SCAN-D4": 67.3, "LC-ωPBE-D3(BJ)": 77.9, "ωB97M-V in C-PCM": 79.4}, "energy_without_thermal_terms_by_ωB97M-V_kJ_per_mol": 0.0, "centre": "Si2", "centre's_charge": 1.89, "centre's_neighbours": [{"atoms": "Si2–O5", "group": "OH(Si), which leaves", "length_ang": 1.959, "bond_order": 0.36, "charge": -0.85, "hydrogen_bonds_accepted": 0}, {"atoms": "Si2–O1", "group": "OH", "length_ang": 1.751, "bond_order": 0.55, "charge": -0.8, "hydrogen_bonds_accepted": 1, "angle_from_the_leaving_atom": 179}, {"atoms": "Si2–O3", "group": "OH", "length_ang": 1.654, "bond_order": 0.72, "charge": -0.89, "hydrogen_bonds_accepted": 0, "angle_from_the_leaving_atom": 83}, {"atoms": "Si2–O4", "group": "OH", "length_ang": 1.667, "bond_order": 0.7, "charge": -0.87, "hydrogen_bonds_accepted": 1, "angle_from_the_leaving_atom": 88}, {"atoms": "Si2–O11", "group": "OH", "length_ang": 1.666, "bond_order": 0.7, "charge": -0.87, "hydrogen_bonds_accepted": 1, "angle_from_the_leaving_atom": 88}], "other_changing_bonds": [{"atoms": "O1–H24", "length_ang": 1.225, "bond_order": 0.4}, {"atoms": "O5–H22", "length_ang": 1.048, "bond_order": 0.61}, {"atoms": "O7–H22", "length_ang": 1.469, "bond_order": 0.22}, {"atoms": "O8–H24", "length_ang": 1.198, "bond_order": 0.43}], "other_imaginary_modes_counted_as_real_per_cm": ["36i"]}, {"point": "the products' complex", "molecules": "SiH₄O₄ + SiH₄O + H₃O⁺ + 5 H₂O", "energy_without_thermal_terms_by_ωB97M-V_kJ_per_mol": -48.3, "centre": "Si2", "centre's_charge": 1.95, "centre's_neighbours": [{"atoms": "Si2–O5", "group": "OH(Si), which leaves", "length_ang": 3.901, "bond_order": 0, "charge": -0.87, "hydrogen_bonds_accepted": 2}, {"atoms": "Si2–O1", "group": "OH", "length_ang": 1.637, "bond_order": 0.74, "charge": -0.92, "hydrogen_bonds_accepted": 0}, {"atoms": "Si2–O3", "group": "OH", "length_ang": 1.633, "bond_order": 0.76, "charge": -0.94, "hydrogen_bonds_accepted": 0}, {"atoms": "Si2–O4", "group": "OH", "length_ang": 1.639, "bond_order": 0.72, "charge": -0.9, "hydrogen_bonds_accepted": 1}, {"atoms": "Si2–O7", "group": "OH", "length_ang": 1.631, "bond_order": 0.77, "charge": -0.94, "hydrogen_bonds_accepted": 0}]}], "barrier": {"range_over_the_methods_kJ_per_mol": 12.1, "that_range_as_percent_of_ωB97M-V's_barrier": 16, "by_ωB97M-V_it_runs": "from the separate reactants to saddle 2", "its_parts_by_ωB97M-V_kJ_per_mol": {"energy_in_a_vacuum": -54.7, "the_continuum": 54.6, "zero_point_energy": 10.1, "thermal_enthalpy": -7.4, "minus_T_times_entropy": 74.8}, "the_same_rise_by_the_structures'_B3LYP-D4_kJ_per_mol": 82.1}, "rates": [{"celsius": 25, "barrier_by_ωB97M-V_kJ_per_mol": 77.5, "log10_of_the_rate_per_second_with_1_mol_per_L_of_etchant": {"ωB97M-V": -0.8, "PBE0-D3(BJ)": -0.4, "r²SCAN-D4": 1.0, "LC-ωPBE-D3(BJ)": -0.9, "ωB97M-V in C-PCM": -1.1}, "log10_of_the_dilute_rate_constant_from_the_separate_reactants_by_ωB97M-V_L_per_mol_s": -0.8}, {"celsius": 80, "barrier_by_ωB97M-V_kJ_per_mol": 90.9, "log10_of_the_rate_per_second_with_1_mol_per_L_of_etchant": {"ωB97M-V": -0.6, "PBE0-D3(BJ)": -0.2, "r²SCAN-D4": 0.9, "LC-ωPBE-D3(BJ)": -0.6, "ωB97M-V in C-PCM": -0.9}}, {"celsius": 160, "barrier_by_ωB97M-V_kJ_per_mol": 110.4, "log10_of_the_rate_per_second_with_1_mol_per_L_of_etchant": {"ωB97M-V": -0.4, "PBE0-D3(BJ)": -0.1, "r²SCAN-D4": 0.9, "LC-ωPBE-D3(BJ)": -0.4, "ωB97M-V in C-PCM": -0.6}}], "another_path": {"mechanism": "associative: the centre takes a new group, and the bond breaks afterwards", "points": ["the reactants' complex", "saddle 1", "intermediate 1", {"point": "saddle 3", "what": "Between the two ends of its descents, H20 moves from O12 to O5.", "unstable_mode_per_cm": "509i", "that_mode_mostly_changes": ["O5–H20", "O12–H20"], "free_energy_at_25_C_kJ_per_mol": {"ωB97M-V": 80.0, "PBE0-D3(BJ)": 80.0, "r²SCAN-D4": 70.8, "LC-ωPBE-D3(BJ)": 83.8, "ωB97M-V in C-PCM": 83.4}, "energy_without_thermal_terms_by_ωB97M-V_kJ_per_mol": -11.5, "centre": "Si2", "centre's_charge": 1.87, "centre's_neighbours": [{"atoms": "Si2–O5", "group": "O(Si), which leaves", "length_ang": 1.818, "bond_order": 0.46, "charge": -0.92, "hydrogen_bonds_accepted": 1}, {"atoms": "Si2–O1", "group": "OH", "length_ang": 1.677, "bond_order": 0.68, "charge": -0.89, "hydrogen_bonds_accepted": 1, "angle_from_the_leaving_atom": 92}, {"atoms": "Si2–O3", "group": "OH", "length_ang": 1.645, "bond_order": 0.76, "charge": -0.93, "hydrogen_bonds_accepted": 0, "angle_from_the_leaving_atom": 90}, {"atoms": "Si2–O4", "group": "OH", "length_ang": 1.657, "bond_order": 0.72, "charge": -0.9, "hydrogen_bonds_accepted": 0, "angle_from_the_leaving_atom": 89}, {"atoms": "Si2–O9", "group": "OH₂", "length_ang": 1.877, "bond_order": 0.43, "charge": -0.72, "hydrogen_bonds_accepted": 0, "angle_from_the_leaving_atom": 177}], "other_changing_bonds": [{"atoms": "O5–H20", "length_ang": 1.245, "bond_order": 0.38}, {"atoms": "O12–H20", "length_ang": 1.179, "bond_order": 0.45}]}, {"point": "intermediate 2", "what": "an adduct", "molecules": "Si₂H₉O₅⁺ + 6 H₂O", "free_energy_at_25_C_kJ_per_mol": {"ωB97M-V": 73.5, "PBE0-D3(BJ)": 76.1, "r²SCAN-D4": 70.0, "LC-ωPBE-D3(BJ)": 76.4, "ωB97M-V in C-PCM": 73.5}, "energy_without_thermal_terms_by_ωB97M-V_kJ_per_mol": -11.9, "centre": "Si2", "centre's_charge": 1.88, "centre's_neighbours": [{"atoms": "Si2–O5", "group": "OH(Si), which leaves", "length_ang": 1.901, "bond_order": 0.39, "charge": -0.84, "hydrogen_bonds_accepted": 0}, {"atoms": "Si2–O1", "group": "OH", "length_ang": 1.652, "bond_order": 0.74, "charge": -0.91, "hydrogen_bonds_accepted": 0, "angle_from_the_leaving_atom": 91}, {"atoms": "Si2–O3", "group": "OH", "length_ang": 1.651, "bond_order": 0.72, "charge": -0.89, "hydrogen_bonds_accepted": 0, "angle_from_the_leaving_atom": 85}, {"atoms": "Si2–O4", "group": "OH", "length_ang": 1.651, "bond_order": 0.73, "charge": -0.9, "hydrogen_bonds_accepted": 1, "angle_from_the_leaving_atom": 92}, {"atoms": "Si2–O7", "group": "OH₂", "length_ang": 1.826, "bond_order": 0.46, "charge": -0.72, "hydrogen_bonds_accepted": 0, "angle_from_the_leaving_atom": 176}], "imaginary_modes_counted_as_real_per_cm": ["36i"]}, {"point": "saddle 4", "what": "Between the two ends of its descents, Si2–O5 breaks and H25 moves from O9 to O7.", "unstable_mode_per_cm": "639i", "that_mode_mostly_changes": ["O9–H25", "O7–H25"], "free_energy_at_25_C_kJ_per_mol": {"ωB97M-V": 79.2, "PBE0-D3(BJ)": 77.2, "r²SCAN-D4": 68.9, "LC-ωPBE-D3(BJ)": 81.7, "ωB97M-V in C-PCM": 80.1}, "energy_without_thermal_terms_by_ωB97M-V_kJ_per_mol": -3.7, "centre": "Si2", "centre's_charge": 1.89, "centre's_neighbours": [{"atoms": "Si2–O5", "group": "OH(Si), which leaves", "length_ang": 1.976, "bond_order": 0.35, "charge": -0.85, "hydrogen_bonds_accepted": 0}, {"atoms": "Si2–O1", "group": "OH", "length_ang": 1.666, "bond_order": 0.71, "charge": -0.88, "hydrogen_bonds_accepted": 1, "angle_from_the_leaving_atom": 87}, {"atoms": "Si2–O3", "group": "OH", "length_ang": 1.664, "bond_order": 0.7, "charge": -0.87, "hydrogen_bonds_accepted": 1, "angle_from_the_leaving_atom": 87}, {"atoms": "Si2–O4", "group": "OH", "length_ang": 1.651, "bond_order": 0.73, "charge": -0.89, "hydrogen_bonds_accepted": 0, "angle_from_the_leaving_atom": 84}, {"atoms": "Si2–O9", "group": "OH", "length_ang": 1.75, "bond_order": 0.55, "charge": -0.8, "hydrogen_bonds_accepted": 1, "angle_from_the_leaving_atom": 177}], "other_changing_bonds": [{"atoms": "O7–H25", "length_ang": 1.207, "bond_order": 0.42}, {"atoms": "O9–H25", "length_ang": 1.218, "bond_order": 0.41}]}, "the products' complex"], "barrier_at_25_C_kJ_per_mol": {"ωB97M-V": 80.0, "PBE0-D3(BJ)": 80.0, "r²SCAN-D4": 70.8, "LC-ωPBE-D3(BJ)": 83.8, "ωB97M-V in C-PCM": 83.4}}, "net_reaction": {"about": "That bond's reaction with the neutral reagent, between separate molecules in the continuum with no explicit water, each at 1 mol/L but for water, which is pure. Against eight measured equilibria, ωB97M-V's net reactions are 28 kJ/mol (109%) too favourable for the four in which HF replaces a borate's OH, and 6 (47%) off on average for the rest.", "smiles": "O + O[Si](O)(O)O[SiH3] >> O[SiH3] + O[Si](O)(O)O", "free_energy_at_25_C_kJ_per_mol": {"ωB97M-V": 4.7, "PBE0-D3(BJ)": 5.0, "r²SCAN-D4": 3.9, "LC-ωPBE-D3(BJ)": 6.6, "CCSD(T)": 7.1, "ωB97M-V in C-PCM": 5.4}, "energy_without_thermal_terms_by_ωB97M-V_kJ_per_mol": 17.2}, "other_saddles_or_held_points": {"about": "These are the structures' own B3LYP-D4 energies, with no thermal terms, above the reactants' complex. None is on the paths above.", "list": [{"between": ["intermediate 1", "an adduct"], "is_a_saddle": true, "energy_kJ_per_mol": 73.6, "changing_bonds_ang": ["O–H 1.51", "O–H 1.26", "O–H 1.16", "O–H 1.04"]}, {"between": ["an adduct", "an adduct"], "is_a_saddle": true, "energy_kJ_per_mol": 74.1, "changing_bonds_ang": ["O–H 1.19", "O–H 1.24"]}, {"between": ["the products' complex", "an adduct"], "is_a_saddle": true, "energy_kJ_per_mol": 74.2, "changing_bonds_ang": ["Si–O 2.22"]}, {"between": ["the products' complex", "an adduct"], "is_a_saddle": true, "energy_kJ_per_mol": 79.3, "changing_bonds_ang": ["Si–O 1.93", "O–H 1.21", "O–H 1.22"]}, {"between": ["the reactants' complex", "intermediate 2"], "is_a_saddle": true, "energy_kJ_per_mol": 81.0, "changing_bonds_ang": ["Si–O 1.91", "O–H 1.14", "O–H 1.29", "O–H 1.63"]}, {"between": ["intermediate 1", "an adduct"], "is_a_saddle": true, "energy_kJ_per_mol": 89.3, "changing_bonds_ang": ["O–H 1.22", "O–H 1.48", "O–H 1.05", "O–H 1.21"]}]}, "starts_in_the_search": 9322, "series": ["Si–OSiH₃, with OH or F on the centre, in which what changes is the number of F groups on the centre", "Si–OSiH₃, with OH or OSiH₃ on the centre, in which what changes is the number of OSiH₃ groups on the centre", "Si(OH)₂–OSiH₃, with OH or O⁻ on the centre, in which what changes is the number of O⁻ groups on the centre", "Si(OH)₃ bound to another Si through O, in which what changes is the group that leaves", "Si–OSiH₃, with OH or CH₃ on the centre, in which what changes is the number of CH₃ groups on the centre", "Si–OSiH₃, with OH or H on the centre, in which what changes is the number of H groups on the centre", "Si–OSiH₃, with OH or NH₂ on the centre, in which what changes is the number of NH₂ groups on the centre", "Si(OH)₃ bound to SiH₃ through a bridge, in which what changes is the bridge", "Si(OH)₃–OSiH₃ with each etchant"], "structures_ang": {"the separate cluster": ["O -1.291 1.929 0.038", "Si -0.788 0.436 0.470", "O 0.247 0.451 1.739", "O -2.203 -0.311 0.795", "O 0.019 -0.307 -0.720", "Si 1.414 -0.958 -1.309", "H -0.630 2.605 -0.171", "H -0.037 0.858 2.571", "H -2.192 -1.245 1.052", "H 2.207 0.100 -1.977", "H 2.203 -1.549 -0.201", "H 1.050 -2.008 -2.287"], "the reactants' complex": ["O -0.740 0.106 1.866", "Si 0.010 1.263 0.984", "O -0.361 1.019 -0.600", "O 1.605 1.215 1.266", "O -0.509 2.735 1.434", "Si -1.322 4.120 1.078", "O 0.069 -2.716 -0.765", "O 1.594 1.018 -2.454", "O 2.838 -1.137 0.992", "O 0.411 -2.366 1.760", "O 2.177 -1.551 -1.702", "O -3.165 -0.734 1.167", "O -1.873 -1.107 -1.263", "H -0.045 -1.506 1.937", "H 0.354 1.099 -1.282", "H 2.092 0.348 1.162", "H -0.652 5.243 1.773", "H -1.312 4.357 -0.386", "H -2.723 4.007 1.551", "H -2.925 -0.923 0.231", "H 0.895 -2.282 -1.183", "H -0.735 -2.131 -1.015", "H 2.326 1.639 -2.306", "H 1.300 1.182 -3.365", "H 2.157 -1.712 1.396", "H 2.756 -1.319 0.031", "H 0.180 -2.647 0.252", "H 0.063 -3.009 2.397", "H 2.699 -2.023 -2.370", "H 2.002 -0.647 -2.065", "H -1.688 -0.136 1.654", "H -3.858 -0.058 1.122", "H -1.378 -0.255 -1.137", "H -2.242 -1.089 -2.160"], "saddle 1": ["O -1.739 -2.370 -0.629", "Si -1.434 -1.371 0.641", "O -2.291 0.046 0.731", "O 0.129 -1.296 1.198", "O -2.155 -2.253 1.851", "Si -3.007 -3.636 2.090", "O 1.900 2.821 -1.992", "O 0.773 2.956 0.311", "O -0.401 -0.079 -0.961", "O 3.321 0.677 -1.069", "O 1.837 0.797 1.256", "O -1.752 2.654 0.193", "O 1.702 -1.236 -2.181", "H -1.420 -2.100 -1.501", "H -3.027 0.017 1.363", "H 0.284 -1.838 1.987", "H -4.270 -3.618 1.310", "H -2.210 -4.823 1.689", "H -3.326 -3.728 3.534", "H 2.441 3.595 -2.213", "H 1.181 2.974 -0.632", "H 2.540 2.096 -1.781", "H -1.950 1.694 0.339", "H 1.155 2.121 0.754", "H -0.989 0.309 -1.626", "H 0.340 -0.512 -1.464", "H 2.943 0.682 -0.157", "H 4.283 0.619 -0.966", "H 1.202 0.033 1.247", "H 2.210 0.834 2.150", "H -0.253 2.836 0.234", "H -2.103 2.861 -0.687", "H 2.395 -0.602 -1.876", "H 1.693 -1.160 -3.147"], "intermediate 1": ["O -0.787 -2.638 -0.069", "Si -0.579 -1.288 0.885", "O -1.795 -0.130 0.952", "O 0.961 -0.901 1.434", "O -1.050 -2.084 2.322", "Si -1.557 -3.573 2.758", "O 0.920 2.104 -2.775", "O -1.345 2.514 0.554", "O -0.043 -0.291 -0.669", "O -1.593 0.872 -2.499", "O 2.576 1.099 0.658", "O 1.013 2.900 -0.341", "O 2.353 -0.108 -1.819", "H -0.595 -2.529 -1.011", "H -2.411 -0.278 1.685", "H 1.157 -1.287 2.300", "H -1.806 -3.562 4.222", "H -2.821 -3.951 2.072", "H -0.537 -4.615 2.465", "H 1.500 1.318 -2.678", "H -1.513 1.550 0.723", "H 0.013 1.729 -2.832", "H 1.642 2.232 0.105", "H 0.069 2.746 0.049", "H -0.695 0.073 -1.326", "H 0.847 -0.372 -1.106", "H -2.312 1.426 -2.153", "H -2.000 0.321 -3.187", "H 3.218 1.340 1.343", "H 2.007 0.374 1.034", "H -1.509 2.961 1.399", "H 0.974 2.633 -1.339", "H 2.795 0.260 -1.024", "H 2.905 -0.842 -2.131"], "saddle 2": ["O -1.120 -1.645 -0.439", "Si 0.279 -0.667 -0.829", "O 0.587 -1.352 -2.302", "O -0.584 0.757 -0.759", "O 1.868 0.400 -1.243", "Si 2.832 0.324 -2.630", "O 2.409 2.067 0.562", "O -2.307 -1.209 1.626", "O -2.870 1.207 0.719", "O -2.976 -1.673 -2.357", "O 1.065 -1.202 0.539", "O 0.450 1.992 2.404", "O -0.066 -0.682 2.974", "H -1.830 -1.666 -1.141", "H 0.044 -2.107 -2.570", "H -0.115 1.569 -1.002", "H 3.448 -1.011 -2.750", "H 2.035 0.667 -3.824", "H 3.879 1.348 -2.406", "H 1.711 2.030 1.274", "H 3.248 1.859 1.003", "H 2.126 1.096 -0.503", "H -2.649 -0.286 1.422", "H -1.710 -1.467 0.620", "H -2.696 1.930 1.341", "H -2.059 1.147 0.159", "H -3.803 -2.100 -2.080", "H -3.236 -0.769 -2.597", "H 1.988 -0.926 0.634", "H -1.591 -1.072 2.306", "H 0.639 2.511 3.200", "H 0.269 1.078 2.725", "H 0.443 -0.990 2.185", "H 0.294 -1.156 3.738"], "the products' complex": ["O -0.743 2.338 3.158", "Si -0.903 1.099 2.100", "O -2.498 0.834 1.872", "O -0.226 1.617 0.700", "O 1.992 0.540 -0.455", "Si 3.513 0.561 0.236", "O -0.117 -0.206 2.683", "O -1.256 1.548 -1.829", "O -2.922 -1.470 0.437", "O -1.670 -0.932 -1.780", "O 1.379 1.707 -2.781", "O -0.610 -2.523 1.363", "O 0.638 -1.802 -0.968", "H -1.158 2.259 4.030", "H -2.761 0.032 1.360", "H 1.852 0.991 -1.336", "H 3.953 1.958 0.466", "H 4.486 -0.127 -0.646", "H 3.377 -0.160 1.519", "H -0.269 -1.088 2.257", "H 1.183 -0.999 -0.780", "H 0.619 1.213 0.387", "H -1.016 1.690 -0.881", "H -0.398 1.657 -2.298", "H -3.745 -1.982 0.445", "H -2.221 -2.039 0.847", "H -1.534 0.112 -1.833", "H -2.256 -1.129 -0.975", "H 1.733 2.600 -2.924", "H 1.627 1.205 -3.574", "H -0.396 -3.386 1.747", "H -0.069 -2.436 0.542", "H -0.759 -1.315 -1.545", "H 1.174 -2.368 -1.546"], "saddle 3": ["O -0.356 -0.343 1.695", "Si 0.327 0.927 0.837", "O 0.083 0.981 -0.789", "O 1.225 2.094 1.596", "O -1.151 1.956 1.082", "Si -1.307 3.401 1.911", "O 1.575 -2.736 0.443", "O 1.249 -0.695 -2.664", "O 1.848 -0.164 0.691", "O -0.223 -2.742 -1.619", "O 3.435 0.266 -1.344", "O -3.052 0.999 -0.076", "O -2.194 -1.513 -0.087", "H -1.084 -0.081 2.277", "H 0.578 0.391 -1.400", "H 2.147 1.880 1.798", "H -0.511 4.472 1.274", "H -2.748 3.739 1.825", "H -0.919 3.237 3.328", "H -2.139 1.499 0.478", "H 1.183 -3.164 1.219", "H 0.918 -2.856 -0.286", "H 0.974 -0.472 -3.566", "H 0.733 -1.500 -2.411", "H 1.703 -1.169 0.644", "H 2.521 0.051 -0.030", "H -0.506 -3.543 -2.086", "H -1.029 -2.369 -1.193", "H 4.218 -0.306 -1.354", "H 2.796 -0.145 -1.972", "H -3.110 1.360 -0.977", "H -2.844 0.017 -0.166", "H -1.528 -1.323 0.614", "H -2.813 -2.149 0.306"], "intermediate 2": ["O -0.493 0.991 1.602", "Si 0.755 0.524 0.627", "O 2.329 0.529 1.127", "O 0.393 -0.030 -0.886", "O 0.709 -1.234 1.349", "Si 1.979 -2.076 2.100", "O 0.857 2.248 0.034", "O -1.408 -2.518 0.854", "O 2.568 2.730 -1.867", "O -2.112 0.797 -1.644", "O -1.415 3.264 -0.674", "O 0.226 -2.681 -1.406", "O -3.357 -0.832 0.196", "H -0.870 0.317 2.184", "H 2.821 1.362 1.103", "H 0.380 -1.007 -1.065", "H 1.379 -3.388 2.432", "H 2.388 -1.371 3.328", "H 3.101 -2.250 1.158", "H -0.022 2.696 -0.232", "H 1.526 2.432 -0.703", "H -0.176 -1.764 1.199", "H -1.711 -3.137 1.535", "H -2.172 -1.900 0.654", "H 2.785 1.924 -2.364", "H 3.420 3.049 -1.527", "H -2.321 0.660 -2.580", "H -1.188 0.469 -1.518", "H -1.319 3.939 -1.364", "H -1.806 2.476 -1.125", "H -0.204 -2.856 -2.257", "H -0.451 -2.883 -0.727", "H -3.620 -0.260 0.933", "H -2.973 -0.222 -0.480"], "saddle 4": ["O 0.657 -0.175 1.289", "Si 0.632 0.894 0.011", "O -0.240 0.558 -1.366", "O 1.745 2.113 0.002", "O 2.094 -0.176 -0.779", "Si 3.651 0.317 -1.210", "O -2.815 0.628 0.950", "O -0.264 3.072 2.964", "O -0.712 1.800 0.670", "O -1.436 -2.709 -0.589", "O -1.672 -1.537 1.959", "O 1.245 -2.534 -1.169", "O -2.761 -0.448 -1.509", "H 1.387 -0.811 1.309", "H 0.236 0.091 -2.067", "H 1.440 2.997 0.252", "H 4.287 -0.891 -1.784", "H 3.576 1.388 -2.223", "H 4.385 0.762 -0.008", "H 1.801 -1.155 -0.967", "H -3.041 0.303 0.038", "H -2.517 -0.207 1.429", "H 0.005 3.996 2.836", "H 0.465 2.672 3.465", "H -1.785 1.240 0.804", "H -0.531 2.280 1.528", "H -1.993 -2.030 -1.037", "H -1.825 -3.566 -0.823", "H -0.800 -1.088 1.887", "H -1.682 -2.103 1.155", "H 0.269 -2.592 -0.996", "H 1.363 -2.820 -2.088", "H -3.270 -0.278 -2.316", "H -1.893 0.010 -1.617"]}, "run_times": ["search by a learned potential (OrbMol-v2) plus a model of solvation (34 atoms): 1,164 s on 32 vCPUs (AMD EPYC).", "convergence of saddles, with the descents to their ends, by B3LYP-D4 in C-PCM water, in PySCF, 10 runs (34 atoms): 732 to 1,388 s each on 16 vCPUs (AMD EPYC, Intel Xeon).", "relaxation of the lowest candidates by B3LYP-D4 in C-PCM water, in PySCF, 5 runs (34 atoms): 59 to 717 s each on 16 vCPUs (AMD EPYC).", "vibrations by B3LYP-D4 in C-PCM water, in PySCF, 8 runs (34 atoms): 764 to 1,258 s each on 32 vCPUs (AMD EPYC, Intel Xeon).", "def2-TZVPD single points in PySCF, in four functionals in SMD water, and in ωB97M-V also in C-PCM and a vacuum, 12 runs (34 atoms): 720 to 1,092 s each on 8 vCPUs (AMD EPYC, Intel Xeon).", "search by a learned potential (OrbMol-v2) plus a model of solvation, 2 runs (12 to 22 atoms): 74 to 898 s each on 16 vCPUs (AMD EPYC).", "relaxation of the lowest candidates by B3LYP-D4 in C-PCM water, in PySCF, 5 runs (3 to 22 atoms): 17 to 239 s each on 4 vCPUs (AMD EPYC).", "vibrations by B3LYP-D4 in C-PCM water, in PySCF, 4 runs (3 to 12 atoms): 7 to 177 s each on 4 vCPUs (AMD EPYC).", "vibrations by B3LYP-D4 in C-PCM water, in PySCF (22 atoms): 265 s on 16 vCPUs (AMD EPYC).", "search by a learned potential (OrbMol-v2) plus a model of solvation, 3 runs (3 to 9 atoms): 10 to 208 s each on 4 vCPUs (AMD EPYC).", "def2-TZVPD single points in PySCF, in four functionals in SMD water, and in ωB97M-V also in C-PCM and a vacuum, 5 runs (3 to 22 atoms): 18 to 389 s each on 4 vCPUs (AMD EPYC, Intel Xeon)."]}